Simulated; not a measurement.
{"formula": "La2FeGeO6", "space_group": "P-1", "property": "magnetic ground state among collinear orders", "method": {"name": "r²SCAN+U (U = 2.5 eV on Fe)", "program": "dft", "known_error": "On oxides and halides with a U in our tests, it told rightly whether a magnet has a net moment or is an antiferromagnet in 158 of 184, missed measured ordered moments by 0.3 μB on average, and gave an order to 10 of 11 that really have none. Its competing phases and elements may have used any of our builds. Put on one zero, their energies agreed within 0.13 meV per atom in nine of ten, but about one magnetic run in fifty ended in another state."}, "notes": ["The moments are spins alone, and a site's is that within a sphere whose radius is about 0.4 of its atom's shortest bond.", "A label such as O1 counts that element's sites, in the structure's order.", "In our tests on oxides, the gap in r²SCAN with a U missed measured ones by 0.5 eV on average, and was about as often too wide as too narrow.", "With a U, an order of the d orbitals can distort a crystal far more than it really does."], "caution": "Some of these results are doubtful; see the notes after them.", "values": {"magnetic_order": "antiferromagnetic", "kind_of_order_is_decided_in_this_method": true, "net_moment_μB_per_formula_unit": 0.0, "site_moments_μB": {"Fe": [3.41, -3.41], "O1": [0.04, -0.04]}, "list_of_orders": [{"order": "the ground state's order (spins opposed in all of the Fe–Fe pairs at 5.46 Å, all at 5.48 Å and none at 5.53 Å)", "energy_meV_per_magnetic_atom": -11.3}, {"order": "spins opposed in all of the Fe–Fe pairs at 5.46 Å, none at 5.48 Å and all at 5.53 Å", "energy_meV_per_magnetic_atom": -7.7}, {"order": "spins opposed in none of the Fe–Fe pairs at 5.46 Å, all at 5.48 Å and all at 5.53 Å", "energy_meV_per_magnetic_atom": -7.6}, {"order": "spins opposed in none of the Fe–Fe pairs at 5.46 Å, all at 5.48 Å and none at 5.53 Å", "energy_meV_per_magnetic_atom": -6.7}, {"order": "parallel spins", "energy_meV_per_magnetic_atom": 0}]}, "structure": {"cell": {"a": 5.465, "b": 5.482, "c": 5.528, "alpha": 61.04, "beta": 61.32, "gamma": 62.14}, "sites": [["La", "2i", 0.2471, 0.254, 0.2508], ["Fe", "1a", 0, 0, 0], ["Ge", "1h", 0.5, 0.5, 0.5], ["O", "2i", 0.1965, 0.3205, 0.7311], ["O", "2i", 0.2572, 0.8053, 0.6619], ["O", "2i", 0.3405, 0.7145, 0.1913]], "relaxed_in": "r²SCAN+U (U = 2.5 eV on Fe)", "starting_structure": "a calculated one from the Alexandria database"}, "ground_state": {"method": "r²SCAN+U", "program": "dft", "energy_above_hull_meV_per_atom": 8}, "notes_on_the_results": {"notes": ["By their coarse meshes of k-points, the list's energies can be several meV off.", "The crystal's relaxation began in space group R-3 with 10 atoms in the primitive cell, and didn't keep that symmetry.", "The lowest calculated mixture of competing phases rests on the fitted energy of Fe, with which that metal's compounds are usually off by 0.1 eV for each of its atoms, and seldom by over 0.3. Alloys and other metal-rich compounds of Fe are left out in r²SCAN+U, and one of them might lower the mixture.", "Spins are opposed in all of the Fe–Fe pairs at 5.46 Å and in all at 5.48 Å. The spins form alternating (110) layers, 3.9 Å apart.", "This is the lowest state found from nine collinear starts. The list's distances and energies, per Fe, are from rougher runs with fewer k-points, on the structure relaxed from parallel spins. With the full k-points, and relaxed only where that promised a gain, this state lies 11.3 meV per Fe below parallel spins. Relaxing this order promised next to no gain, so its structure is the one to which the parallel start relaxed. The list leaves out further states, from −6.7 up.", "The electrons with a U may settle in several states, and this is the lowest that a search found in this cell. The orbitals with a U have less symmetry than the starting structure, and the atoms were free to follow."]}}